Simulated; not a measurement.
{"series": "β-Hydride elimination from OMe in Ti(OMe)3Z, in the gas", "what_changes": "the ligand Z, which stays", "about": "These values are gathered from the members' own records, and the series may have further members that aren't given here. A pair of members is compared in the methods that have both. The methods disagree on it if two put it in opposite orders, each by more than any stated margin, and it's otherwise too close to tell if one is within that margin. Signs are counted likewise. A percentage is null where the mean size is within the margin. Agreement between methods doesn't show that they're right.", "quantities": [{"quantity": "the reaction's enthalpy at 298 K, in kJ/mol", "methods_and_checks": ["Single points, in Gaussian bases, on PBE0-D3(BJ) structures, with shared vibrational and spin–orbit terms. CCSD(T) is in a triple-zeta basis, with MP2's correction to quadruple zeta. A member may never have been made. The check that follows covers only the members that are marked as within it. On 16 measured enthalpies of reductive elimination (of H2, CH4, SiH4 or a halogen, mostly from groups 13 and 14), ωB97M-V is off by a mean of 11 kJ/mol (3.7%), and passes the marks that were set beforehand."], "members": [{"member": "TiCp(OMe)3 (Z = Cp)", "ωB97M-V": 201.7, "PBE0-D3(BJ)": 217.2, "r²SCAN-D4": 226.0, "ωB97M(2)": 206.9, "CCSD(T)": 205.1}, {"member": "Ti(C5Me5)(OMe)3 (Z = C5Me5, pentamethylcyclopentadienyl)", "ωB97M-V": 208.4, "PBE0-D3(BJ)": 220.7, "r²SCAN-D4": 230.3, "ωB97M(2)": 213.3, "CCSD(T)": 211.0}, {"member": "Ti(OMe)4 (Z = OMe, methoxo)", "ωB97M-V": 225.1, "PBE0-D3(BJ)": 241.2, "r²SCAN-D4": 247.1, "ωB97M(2)": 230.1, "CCSD(T)": 229.0}], "agreement": {"margin": 4.0, "all methods": {"on_each_member's_sign": {"agree": 3, "disagree": 0}, "on_each_pair's_order": {"agree": 2, "disagree": 0, "too_close_to_tell": 1}}, "PBE0-D3(BJ) against ωB97M-V": {"on_each_member's_sign": {"agree": 3, "disagree": 0}, "on_each_pair's_order": {"agree": 2, "disagree": 0, "too_close_to_tell": 1}, "mean_difference": 14.6, "mean_absolute_difference_as_percent_of_the_mean_size": 6.9, "mean_absolute_difference_in_changes_between_members_as_percent_of_their_mean_size": 16.2}, "r²SCAN-D4 against ωB97M-V": {"on_each_member's_sign": {"agree": 3, "disagree": 0}, "on_each_pair's_order": {"agree": 3, "disagree": 0}, "mean_difference": 22.7, "mean_absolute_difference_as_percent_of_the_mean_size": 10.7, "mean_absolute_difference_in_changes_between_members_as_percent_of_their_mean_size": 10.3}, "ωB97M(2) against ωB97M-V": {"on_each_member's_sign": {"agree": 3, "disagree": 0}, "on_each_pair's_order": {"agree": 3, "disagree": 0}, "mean_difference": 5.03, "mean_absolute_difference_as_percent_of_the_mean_size": 2.4, "mean_absolute_difference_in_changes_between_members_as_percent_of_their_mean_size": 1.3}, "CCSD(T) against ωB97M-V": {"on_each_member's_sign": {"agree": 3, "disagree": 0}, "on_each_pair's_order": {"agree": 3, "disagree": 0}, "mean_difference": 3.3, "mean_absolute_difference_as_percent_of_the_mean_size": 1.6, "mean_absolute_difference_in_changes_between_members_as_percent_of_their_mean_size": 5.6}}}, {"quantity": "the saddle point's enthalpy over the separate reactants at 298 K, in kJ/mol", "methods_and_checks": ["Single points, in Gaussian bases, on PBE0-D3(BJ) structures, with shared vibrational and spin–orbit terms. CCSD(T) is in a triple-zeta basis, with MP2's correction to quadruple zeta. A member may never have been made. The check that follows covers only the members that are marked as within it. A check on 9 measured activation energies (of β-hydride elimination from alkyls of B, Al and Ga, and of the decay of SiH4, Si2H6 and GeH4) missed its marks, as only 5 gave a saddle in PBE0. With ωB97M-V added for such saddles, 9 of the same cases give one, and ωB97M-V is off by a mean of 10 kJ/mol (6.3%), and most on Si2H6, whose saddle lies under its products. Its changes between like molecules are 83% off, and too few are clear for a verdict."], "members": [{"member": "TiCp(OMe)3 (Z = Cp)", "ωB97M-V": 225.0, "PBE0-D3(BJ)": 220.4, "r²SCAN-D4": 215.9, "ωB97M(2)": 223.8, "CCSD(T)": 224.5}, {"member": "Ti(C5Me5)(OMe)3 (Z = C5Me5, pentamethylcyclopentadienyl)", "ωB97M-V": 228.2, "PBE0-D3(BJ)": 217.8, "r²SCAN-D4": 212.9, "ωB97M(2)": 225.5, "CCSD(T)": 226.2}, {"member": "Ti(OMe)4 (Z = OMe, methoxo)", "note": "In enthalpy the saddle lies below the separate products, so parting those takes more than this barrier.", "ωB97M-V": 223.0, "PBE0-D3(BJ)": 231.3, "r²SCAN-D4": 228.2, "ωB97M(2)": 226.2, "CCSD(T)": 225.6}], "agreement": {"margin": 4.0, "all methods": {"on_each_member's_sign": {"agree": 3, "disagree": 0}, "on_each_pair's_order": {"agree": 0, "disagree": 1, "too_close_to_tell": 2}}, "PBE0-D3(BJ) against ωB97M-V": {"on_each_member's_sign": {"agree": 3, "disagree": 0}, "on_each_pair's_order": {"agree": 0, "disagree": 1, "too_close_to_tell": 2}, "mean_difference": -2.23, "mean_absolute_difference_as_percent_of_the_mean_size": 3.4, "mean_absolute_difference_in_changes_between_members_as_percent_of_their_mean_size": null}, "r²SCAN-D4 against ωB97M-V": {"on_each_member's_sign": {"agree": 3, "disagree": 0}, "on_each_pair's_order": {"agree": 0, "disagree": 1, "too_close_to_tell": 2}, "mean_difference": -6.4, "mean_absolute_difference_as_percent_of_the_mean_size": 4.4, "mean_absolute_difference_in_changes_between_members_as_percent_of_their_mean_size": null}, "ωB97M(2) against ωB97M-V": {"on_each_member's_sign": {"agree": 3, "disagree": 0}, "on_each_pair's_order": {"agree": 0, "disagree": 0, "too_close_to_tell": 3}, "mean_difference": -0.233, "mean_absolute_difference_as_percent_of_the_mean_size": 1.0, "mean_absolute_difference_in_changes_between_members_as_percent_of_their_mean_size": null}, "CCSD(T) against ωB97M-V": {"on_each_member's_sign": {"agree": 3, "disagree": 0}, "on_each_pair's_order": {"agree": 0, "disagree": 0, "too_close_to_tell": 3}, "mean_difference": 0.0333, "mean_absolute_difference_as_percent_of_the_mean_size": 0.8, "mean_absolute_difference_in_changes_between_members_as_percent_of_their_mean_size": null}}}]}